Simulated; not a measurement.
{"formula": "Y6Se3S2", "space_group": "R-3m", "property": "electric field gradients and quadrupole couplings", "method": {"name": "r²SCAN+rVV10", "program": "dft", "known_error": "In our tests on 74 crystals, 83 quadrupole couplings of various elements lay typically 10% from the measured ones, and within 25% four times in five, though small ones can be far off."}, "notes": ["The gradients are for atoms at rest. Vzz is the tensor's principal value of largest size. A coupling is the size of eQVzz/h, for the isotope's tabulated quadrupole moment Q (Stone, IAEA, INDC(NDS)-0833, 2021). A site's number counts its element's sites in the structure's order."], "caution": "Some of these results are doubtful; see the notes after them.", "structure": {"cell": {"a": 3.945, "c": 58.487}, "sites": [["Y", "6c", 0, 0, 0.0896], ["Y", "6c", 0, 0, 0.1915], ["Y", "6c", 0, 0, 0.3617], ["Se", "3a", 0, 0, 0], ["Se", "6c", 0, 0, 0.2745], ["S", "6c", 0, 0, 0.4484]], "relaxed_in": "r²SCAN+rVV10", "starting_structure": "a calculated one from the Alexandria database"}, "values": {"sites": {"Y1": {"Vzz_1e21_V_per_m2": 0.11, "asymmetry": 0.0}, "Y2": {"Vzz_1e21_V_per_m2": -1.04, "asymmetry": 0.0}, "Y3": {"Vzz_1e21_V_per_m2": -0.78, "asymmetry": 0.0}, "Se1": {"Vzz_1e21_V_per_m2": 2.66, "asymmetry": 0.0}, "Se2": {"Vzz_1e21_V_per_m2": 1.86, "asymmetry": 0.0}, "S": {"Vzz_1e21_V_per_m2": -0.63, "asymmetry": 0.0, "Vzz_axis": "along c", "isotope": "33S", "quadrupole_coupling_size_MHz": 1.06, "highest_NQR_line_MHz": 0.53}}}, "ground_state": {"method": "r²SCAN+rVV10", "program": "dft", "energy_above_hull_meV_per_atom": 14, "magnetic_order": "none"}, "notes_on_the_results": {"notes": ["At S, a coarser mesh of k-points changes the gradient by 7%.", "By Löwdin's projections, S's p orbital along the axis of Vzz holds 1.57 electrons, and the two across it 1.56 each on average. These counts move charge from anions to cations, so they compare only between sites with like neighbours, and to about 0.03 electron. In our tests an imbalance of under 0.2 electron followed the gradient poorly.", "At Y1, Y2, Y3, Se1 and Se2, a coarser mesh of k-points may change the gradient by up to a quarter, or by 0.04 × 10²¹ V/m² where it is small.", "The remaining notes are on the crystal's structure and ground state.", "Another structure of this formula, one built by analogy with a form of Y₆C₃S₂, in space group C2/m, lies 7 meV per atom below the crystal."]}, "run_times": {"this_property": ["r²SCAN+rVV10 single point with electric field gradients, 2 runs (11 atoms): 7 s (338 k-points) and 19 s (1,024 k-points) on 16 vCPUs (AMD EPYC).", "r²SCAN+rVV10 single point (11 atoms, 338 k-points): 14 s on 16 vCPUs (AMD EPYC).", "Together these used 11 vCPU-minutes."]}}